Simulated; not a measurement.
{"formula": "UOCl4", "space_group": "I4/m", "property": "band gap", "method": {"name": "HSE06, without phonons or spin–orbit coupling, but for the values that name the coupling", "program": "dft", "known_error": "In our three tests on gaps that end in an empty f level, HSE06 without spin–orbit coupling lay 0 to 1.1 eV above the measured optical gap."}, "notes": ["HSE06's band edges were sought on its k-mesh, at points where the ground state's bands lie at or near their edges, and where its own levels pointed to a narrower gap. So a place that symmetry doesn't fix is usually taken from those bands, and is only rough.", "The change that spin–orbit coupling makes to the gap is from HSE06 made self-consistent with it.", "Coordinates of k are in the reciprocal axes of the conventional cell."], "values": {"band_gap_eV": 2.86, "gap_type": "indirect", "valence_top_at": "near k = (0.12, 0.67, 0.06)", "conduction_bottom_at": "zone-boundary point k = (0.5, 0, 0.5)", "least_direct_gap_eV": 3.03, "least_direct_gap_at": "zone-boundary point k = (0.5, 0.5, 0.5)", "band_gap_with_spin_orbit_eV": 2.57, "least_direct_gap_with_spin_orbit_eV": 2.77}, "structure": {"cell": {"a": 8.792, "c": 4.08}, "sites": [["U", "2a", 0, 0, 0], ["O", "2b", 0, 0, 0.5], ["Cl", "8h", 0.0736, 0.2713, 0]], "relaxed_in": "r²SCAN+rVV10", "starting_structure": "a calculated one, made by putting other elements into a structure from the Materials Project or the Crystallography Open Database and relaxing it with the learned potential PET-OMat"}, "ground_state": {"method": "r²SCAN+rVV10", "program": "dft", "energy_above_hull_meV_per_atom": 25, "band_gap_eV": 1.59, "band_gap_with_spin_orbit_eV": 1.32, "magnetic_order": "none"}, "run_times": {"this_property": ["HSE06 single point with band energies, 2 runs (6 atoms): 13 s (24 k-points, bands at 2 k-points) and 49 s (81 k-points, bands at 6 k-points) on 16 vCPUs.", "HSE06+SOC single point with band energies (6 atoms, 24 k-points, bands at 2 k-points): 53 s on 16 vCPUs (AMD EPYC).", "Together these used 31 vCPU-minutes."]}}